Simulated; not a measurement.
{"formula": "Sc5Ir4Si10", "space_group": "P4/mbm", "property": "electric field gradients and quadrupole couplings", "method": {"name": "r²SCAN", "program": "dft", "known_error": "These runs use's own PAW data, which differ from the ground state's."}, "notes": ["The gradients are for atoms at rest. Vzz is the tensor's principal value of largest size. A coupling is the size of eQVzz/h, for the isotope's tabulated quadrupole moment Q (Stone, IAEA, INDC(NDS)-0833, 2021). A site's number counts its element's sites in the structure's order.", "Spin–orbit coupling is left out, which can move the gradients at and beside Ir. In our tests it moved some heavy elements' by next to nothing, and Bi's in Bi₂Se₃ by over half."], "caution": "Some of these results are doubtful; see the notes after them.", "values": {"sites": {"Sc1": {"Vzz_1e21_V_per_m2": 2.13, "asymmetry": 0.0, "isotope": "45Sc", "quadrupole_coupling_size_MHz": 11.3, "highest_NQR_line_MHz": 2.43}, "Sc2": {"Vzz_1e21_V_per_m2": 1.46, "asymmetry": 0.95, "isotope": "45Sc", "quadrupole_coupling_size_MHz": 7.78, "highest_NQR_line_MHz": 1.51}, "Sc3": {"Vzz_1e21_V_per_m2": 2.09, "asymmetry": 0.41, "isotope": "45Sc", "quadrupole_coupling_size_MHz": 11.1, "highest_NQR_line_MHz": 2.35}, "Ir": {"Vzz_1e21_V_per_m2": -9.6, "asymmetry": 0.28, "Vzz_axis": "at right angles to c", "isotope": "191Ir", "quadrupole_coupling_size_MHz": 189, "highest_NQR_line_MHz": 96.0}, "Si1": {"Vzz_1e21_V_per_m2": 2.37, "asymmetry": 0.55}, "Si2": {"Vzz_1e21_V_per_m2": -4.85, "asymmetry": 0.29}, "Si3": {"Vzz_1e21_V_per_m2": 5.8, "asymmetry": 0.48}}}, "structure": {"cell": {"a": 12.344, "c": 4.082}, "sites": [["Sc", "2a", 0, 0, 0], ["Sc", "4h", 0.1165, 0.6165, 0.5], ["Sc", "4h", 0.3266, 0.8266, 0.5], ["Ir", "8i", 0.0194, 0.2462, 0], ["Si", "4g", 0.4339, 0.9339, 0], ["Si", "8i", 0.1656, 0.7996, 0], ["Si", "8j", 0.0062, 0.1517, 0.5]], "relaxed_in": "r²SCAN", "starting_structure": "a calculated one from the Materials Project"}, "ground_state": {"method": "r²SCAN", "program": "dft", "energy_above_hull_meV_per_atom": 0, "magnetic_order": "none"}, "notes_on_the_results": {"notes": ["By Löwdin's projections in the DFT code, Ir's d orbitals hold 8.13 electrons, and dxy + dx²−y² − (dxz + dyz)/2 − dz² is 0.00, with z along the axis of Vzz. These counts move charge from anions to cations, so they compare only between sites with like neighbours, and to about 0.03 electron. A positive imbalance makes Vzz more positive, but uneven p orbitals, which aren't counted, often outweigh it.", "The gradient at Ir is less sure than the known error says.", "At Sc1, Sc2, Sc3, Si1, Si2 and Si3, a coarser mesh of k-points may change the gradient by up to a quarter, or by 0.04 × 10²¹ V/m² where it is small.", "Where the asymmetry is near 1, Vzz's sign and axis say little."]}, "run_times": {"this_property": ["r²SCAN single point with electric field gradients (38 atoms, 162 k-points): 72 s on 4 vCPUs (Intel Xeon).", "r²SCAN single point with electric field gradients on a coarser k-mesh as a check (38 atoms, 80 k-points): 93 s on 4 vCPUs (Intel Xeon).", "r²SCAN single point (38 atoms, 144 k-points): 45 s on 16 vCPUs (AMD EPYC).", "Together these used 23 vCPU-minutes."]}}